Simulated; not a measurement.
{"formula": "KEu2MoO6", "space_group": "C2/m", "property": "relaxed structure and formation energy", "method": {"name": "r²SCAN", "program": "dft", "known_error": "On oxides and halides in our tests, it missed measured formation enthalpies by 0.07 eV per atom and volumes by 1% on average. Its competing phases and elements may have used any of our builds. Put on one zero, their energies agreed within 0.13 meV per atom in nine of ten, but about one magnetic run in fifty ended in another state."}, "notes": ["A learned potential took the relaxation's first steps, and DFT finished it. No distortion of lower symmetry was looked for, except any that an order of spins or orbitals brings, so the crystal may be unstable against one.", "The hull is built from a list of measured and predicted phases of these elements, in the same method. Most of those were relaxed by a learned potential and then loosely by DFT, which in a few left the potential's cell as it was.", "In our tests the cohesive energies of 22 transition metals missed by 0.4 eV per atom on average, and a compound carries its elements' errors in proportion.", "A label such as Eu1 counts that element's sites, in the structure's order.", "The formation energy is relative to bcc K, distorted bcc Eu (antiferromagnetic in r²SCAN), bcc Mo and O₂ molecules.", "Our list of phases has no other structure of this formula, so none was compared.", "r²SCAN can make the volume of a compound of divalent Eu 5% too small. It also binds trivalent Eu too weakly, by about 0.6 eV for each Eu atom beyond its usual error, in our test against measurement.", "r²SCAN can choose the wrong magnetic order in a metal."], "caution": "Some of these results are doubtful; see the notes after them.", "values": {"formation_energy_eV_per_atom": -2.769, "energy_above_hull_meV_per_atom": 0, "cohesive_energy_eV_per_atom": 5.56, "band_gap_eV": 0.0, "states_at_fermi_level_per_eV_per_atom": 0.92, "unenhanced_sommerfeld_coefficient_mJ_per_K2_per_mol_of_atoms": 2.17, "density_g_per_cm3": 5.94, "volume_Å3_per_atom": 14.97, "magnetic_order": "ferromagnetic", "kind_of_order_is_decided_in_this_method": false, "net_moment_μB_per_formula_unit": 13.0, "dimensions_of_bonding": 3, "is_polar": false, "nearest_neighbours_Å": {"Mo–O": 1.78, "Eu–O": 2.28, "K–O": 2.6}, "neighbours": {"K": "7 O at 2.60 to 2.93 Å [2 more O at 3.45 Å]", "Eu1": "8 O at 2.33 to 2.63 Å [EuO₈ cube]", "Eu2": "7 O at 2.28 to 2.62 Å", "Mo": "5 O (1 at 1.78, 2 at 1.86 and 2 at 1.91 Å) [MoO₅ square pyramid]", "O1": "4 Eu (2 at 2.28 and 2 at 2.33 Å)", "O2": "1 Mo at 1.78 Å, 3 K (1 at 2.60 and 2 at 2.93 Å) and 1 Eu at 2.62 Å", "O3": "1 Mo at 1.86 Å, 2 Eu at 2.50 and 2.52 Å and 2 K at 2.72 and 2.81 Å", "O4": "1 Mo at 1.91 Å and 3 Eu (1 at 2.53, 1 at 2.54 and 1 at 2.63 Å)"}, "shortest_distances_of_other_pairs_Å": {"K–K": 3.05, "K–Mo": 3.42, "Eu–Mo": 3.42, "Eu–Eu": 3.58, "K–Eu": 3.69}, "lowest_mixture_of_other_formulas": [{"formula": "Eu3MoO7", "space_group": "Cmc2_1", "share_of_atoms": 0.367, "formation_energy_eV_per_atom": -2.96, "structure_is_by_analogy": true}, {"formula": "K2MoO4", "space_group": "C2/m", "share_of_atoms": 0.35, "formation_energy_eV_per_atom": -2.282, "structure_is_from": "the Materials Project"}, {"formula": "Eu3MoO6", "space_group": "R-3", "share_of_atoms": 0.167, "formation_energy_eV_per_atom": -2.945, "structure_is_by_analogy": true}, {"formula": "Eu3O4", "space_group": "Pnma", "share_of_atoms": 0.117, "formation_energy_eV_per_atom": -3.175, "structure_is_from": "the Materials Project"}], "energy_above_that_mixture_meV_per_atom": -23}, "structure": {"cell": {"a": 12.564, "b": 5.68, "c": 8.733, "beta": 106.15}, "sites": [["K", "4i", 0.1161, 0, 0.4768], ["Eu", "4i", 0.1273, 0, 0.9333], ["Eu", "4i", 0.4113, 0, 0.8006], ["Mo", "4i", 0.3428, 0, 0.2959], ["O", "4g", 0, 0.2501, 0], ["O", "4i", 0.3251, 0, 0.491], ["O", "8j", 0.0499, 0.2733, 0.7019], ["O", "8j", 0.2412, 0.2257, 0.174]], "relaxed_in": "r²SCAN", "before_relaxation": {"source": "a guess, made by putting other elements into another crystal's structure, and relaxing or resizing it with learned potentials", "space_group": "C2/m", "cell": {"a": 12.52, "b": 5.67, "c": 8.76, "beta": 105.83}, "sites": [["K", "4i", 0.1165, 0, 0.4777], ["Eu", "4i", 0.1277, 0, 0.9332], ["Eu", "4i", 0.4108, 0, 0.8013], ["Mo", "4i", 0.3428, 0, 0.2952], ["O", "4g", 0, 0.2498, 0], ["O", "4i", 0.3248, 0, 0.4892], ["O", "8j", 0.0494, 0.2721, 0.7029], ["O", "8j", 0.2405, 0.2265, 0.1738]]}}, "notes_on_the_results": {"notes": ["The states at the Fermi level are averaged over about 0.1 eV. Its bands overlap so little that this average may be what gives it most of them, so they and the Sommerfeld coefficient are only rough.", "Through its 8 O, Eu1 shares edges with 8 Eu and 3 Mo. Through its 7 O, Eu2 shares edges with 6 Eu and 1 Mo, and corners with 3 Mo. Through its 5 O, Mo shares edges with 4 Eu, and corners with 3 Eu. That count leaves out K.", "The relaxed crystal is itself among the listed phases, one built by analogy with a form of KNd₂NbO₆.", "Its Eu has a moment of about 6 μB, which marks it as trivalent, or nearly so. The real trivalent ion has no moment in its ground state, since its orbital moment, which is left out here, cancels its spin. r²SCAN also puts its one empty majority-spin 4f level at or just above the Fermi level, which closes any real gap or makes it far too narrow.", "The magnetic order is undecided, since the lowest states are too close to rank with confidence.", "Any gap is under 0.05 eV, as the valence and conduction bands touch or nearly do. r²SCAN puts europium's filled 4f states too high, which often closes a gap, and then makes its magnetic order unreliable. In that functional the crystal's electrons nearly fill whole bands, so the real one may well be a semiconductor."]}, "run_times": {"relaxation_and_ground_state": ["The learned potential PET-OMat, first guess at the structure, which DFT may not use (20 atoms): 9 s on 4 vCPUs (Intel Xeon).", "r²SCAN single point (20 atoms, 30 k-points, spin-polarised): 52 s on 4 vCPUs (Intel Xeon).", "r²SCAN single point, 22 runs (spin-polarised): from 8 s (20 atoms, 98 k-points, light settings) to 66 s (40 atoms, 54 k-points, light settings) on 16 vCPUs, summing to 10 min.", "r²SCAN relaxation (20 atoms, 162 k-points, spin-polarised, 7 steps): 69 s on 16 vCPUs (Intel Xeon).", "r²SCAN single point with band energies, 2 runs (20 atoms, 288 k-points, spin-polarised): 55 s (bands at 5 k-points) and 67 s (bands at 234 k-points) on 16 vCPUs.", "Together these used 3.6 vCPU-hours."]}}